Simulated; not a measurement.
{"formula": "Hf2Ni2Pd", "space_group": "P4/mbm", "property": "orbital make-up of the electronic states", "method": {"name": "r²SCAN, with Löwdin's projections of the states", "program": "our DFT code", "known_error": "In our tests on 61 crystals, our DFT code and VASP agreed within 0.05 eV on a centre and 1 point on a share nine times in ten, but another choice of orbitals often changes a share by 10 to 60% of itself, and typically moves a centre by 0.1 eV, or by 0.3 for an early metal's d and 0.7 for a metal's p."}, "notes": ["Our DFT code projects the states on free atoms' orbitals, made orthogonal by Löwdin's method, and our own script averages over energy, so counts and shares are approximate.", "A shell's centre is the mean energy of the middle 80% of its filled states, over all its element's atoms, and its marks are the means around their 10% and 90% points. Its count includes its share of the bonds, so a formally empty shell has one too.", "Energies are from the Fermi level, and states are counted down to −12 eV, or −17 for Hf 5d. A shell may have gaps between its marks, so its centre is a mean and needn't be a level. Weight in a distant band can pull a mark far out, and the centre too.", "Densities of states are of both spins, and are converged to about 5%, except beside narrow peaks and in dips. Those at the Fermi level are averaged over about 0.1 eV, so beside a steep edge they take in its tail.", "The rest of the states lies in shells that aren't named, such as most elements' outer s, or in no orbital, as between the atoms. Most metals' empty p shells aren't projected on, so their neighbours' counts and shares take in part of that weight.", "These states are calculated without spin–orbit coupling, which would split Hf 5d."], "values": {"filled_shells": {"Hf 5d": {"electrons_per_atom": 3.1, "centre_eV": -2.64, "lower_mark_eV": -4.7, "upper_mark_eV": -0.3}, "Ni 3d": {"electrons_per_atom": 8.8, "centre_eV": -2.35, "lower_mark_eV": -3.7, "upper_mark_eV": -1.2}, "Pd 4d": {"electrons_per_atom": 9.2, "centre_eV": -3.3, "lower_mark_eV": -4.5, "upper_mark_eV": -1.7}}, "states_at_the_fermi_level_per_eV_per_atom": 0.61, "mean_states_per_eV_per_atom_in_ranges_from_the_fermi_level": {"−1.5 to 0 eV": 0.75, "−0.3 to 0 eV": 0.7, "0 to 0.3 eV": 0.53, "0 to 1.5 eV": 0.66}, "shares_at_the_fermi_level_percent": {"Hf 5d": 53, "Ni 3d": 21, "Pd 4d": 4, "the rest": 21}, "states_at_the_fermi_level_per_eV_per_atom_of_its_element": {"Hf 5d": 0.81, "Ni 3d": 0.32, "Pd 4d": 0.12}}, "structure": {"cell": {"a": 6.945, "c": 3.214}, "sites": [["Hf", "4g", 0.1733, 0.6733, 0], ["Ni", "4h", 0.3746, 0.8746, 0.5], ["Pd", "2b", 0, 0, 0.5]], "relaxed_in": "r²SCAN", "starting_structure": "a calculated one from the Open Quantum Materials Database"}, "ground_state": {"method": "r²SCAN", "program": "our DFT code", "energy_above_hull_meV_per_atom": 10, "magnetic_order": "none"}, "notes_on_the_results": {"notes": ["Within 1.5 eV of the Fermi level the density of states, per eV and atom and averaged over about 0.1 eV, is highest (1.45) at the lower end of that range. Within 1.5 eV of the Fermi level it is lowest (0.43) at +0.40 eV."]}, "run_times": {"this_property": ["Our DFT code, r²SCAN single point with density of states (10 atoms, 275 k-points, 2,000-point k-mesh for the density of states): 27 s on 16 vCPUs (AMD EPYC)."]}}